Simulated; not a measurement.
{"subject": "Segregation of P in place of Ru to the Σ9 (221)[1-10] symmetric tilt boundary of RuAl (CsCl type)", "series": ["Guests in place of Ru at the Σ9 (221)[1-10] symmetric tilt boundary of RuAl (CsCl type), in which the guest changes", "P in place of Ru at the grain boundaries of RuAl (CsCl type), in which the boundary changes"], "method": "Plane-wave PAW r²SCAN, at a cutoff of 450 eV, with no spin–orbit coupling, zero-point energy or entropy. The periodic cell has 144 sites and one guest for every 0.80 nm² of the boundary, 8.9 Å from its images. Its size is fixed, and its second boundary, whose atoms are held, is 12.2 Å away. The learned potential PET-MAD proposed forms at the boundary from 36 starts. r²SCAN relaxed 4 of those forms, mostly the likeliest to be lowest. The perfect crystal, in a cell of 128 sites, was searched likewise. Throughout, the perfect crystal included, the guest replaces one Ru atom. It may prefer another sort of site, which isn't compared here. A guest beside a vacancy wasn't tried, and a large one may lie lower there. Relaxations ran to 0.015 eV/Å, looser than the program's default, on 5 k-points with a Gaussian smearing of 0.25 eV. Each energy is a single point on 30 k-points, at a smearing of 0.15 eV, with a search for lower electronic states, extrapolated to no smearing. In those the program solves a few k-points and interpolates to the rest, which isn't its default, and the search's trials take a coarser mesh. The other cells' meshes are about as dense. The other methods are such single points on r²SCAN's lowest structures, scaled to their own volume of RuAl: PBEsol (360 eV, lengths × 0.9975) and RPBE (360 eV, lengths × 1.0131). Neighbours are an element's atoms up to 1.25 times as far as its nearest. A segregation energy is a form's energy less that of the guest's lowest form in the perfect crystal, so a negative one means that the boundary binds it. The perfect crystal's lowest form was also relaxed in r²SCAN in a cell of 432 sites. That changes its lowest energy by -0.10 eV in r²SCAN, and the segregation energies count from there. PBEsol and RPBE take r²SCAN's change. Whether the guest would dissolve or precipitate isn't tested.", "known_errors": "In our tests on 6 cases in conducting compounds, twice the area moved the lowest segregation energy by 0.03 eV on average (3% of the mean size, and at most 0.05 eV), and the change in the work of separation by 0.02 eV on average (2% of the mean size, and at most 0.03 eV). Harder searches on other potentials found a form over 0.05 eV lower, in the bulk or at the boundary, in 1 of 20 random cases, and on the faces in 1 of 20. The wider cells were of NiAl, RuAl and TiN, the searches were in those, ZrN and TaN, and neither had a silicide or an antisite. ", "lab_check": "Too few measurements could be compared to pass or fail our segregation energies in conducting compounds. Against the only one, a loosely measured free energy in NiAl, r²SCAN bound the guest too strongly, by 438% of the measured size.", "clean_boundary": {"method": "r²SCAN", "crystal": "CsCl type", "sigma": 9, "disorientation_deg": 38.94, "energy_J_m2": 1.582, "excess_volume_A": 0.28, "work_of_separation_J_m2": 3.98, "roomiest_hole_radius_A": 2.03, "roomiest_hole_radius_in_the_bulk_A": 1.67, "repeat_in_coincidence_cells": 1, "found_by": "A search of 1,009 trials on interatomic potentials, ranked by the learned PET-MAD, varied the grains' slide, the boundary's number of atoms and its repeat, at the crystal's composition. r²SCAN relaxed the lowest candidates, and this is the lowest of those that ended soundly, or the simplest that ties with it. Another form lies within 3% of its energy."}, "in_the_perfect_crystal": [{"form": "in place of Ru", "r²SCAN": {"site_without_the_guest": {"neighbours": "8 Al at a mean 2.58 Å and 6 Ru at a mean 2.98 Å", "Voronoi_volume_A3": 13.3}, "guest_to_neighbours_A": {"Al": [2.57, 2.65, 2.66, 2.7, 2.73, 2.78, 2.79, 2.87], "Ru": [2.71, 2.78, 2.8, 3.04, 3.06, 3.12]}, "guest_Voronoi_volume_A3": 14.4, "largest_move_of_the_host_A": 0.19, "guest_Bader_charge_e": -1.28}}], "at_the_boundary": [{"form": "in place of Ru, 1.3 Å from the plane", "such_places_per_nm2": 7.49, "r²SCAN": {"site_without_the_guest": {"neighbours": "7 Al at a mean 2.64 Å and 5 Ru at a mean 2.82 Å", "Voronoi_volume_A3": 13.8}, "guest_off_that_site_A": 0.44, "guest_to_neighbours_A": {"Ru": [2.31, 2.45, 2.58, 2.58], "Al": [2.37, 2.8, 2.86, 2.88, 2.88]}, "guest_Voronoi_volume_A3": 14.4, "largest_move_of_the_host_A": 0.49, "guest_Bader_charge_e": -0.87, "segregation_energy_eV": -1.88}}, {"form": "in place of Ru, 1.6 Å from the plane", "such_places_per_nm2": 7.49, "r²SCAN": {"site_without_the_guest": {"neighbours": "8 Al at a mean 2.68 Å and 6 Ru at a mean 2.94 Å", "Voronoi_volume_A3": 14.0}, "guest_off_that_site_A": 1.42, "guest_to_neighbours_A": {"Ru": [2.25, 2.26, 2.26], "Al": [2.45, 2.62, 2.62, 2.72]}, "guest_Voronoi_volume_A3": 14.3, "largest_move_of_the_host_A": 0.82, "guest_Bader_charge_e": -0.71, "segregation_energy_eV": -1.68}}, {"form": "off its site, 1.3 Å from the plane, with one Ru site (the tightest) left empty 1.8 Å away", "such_places_per_nm2": 7.49, "r²SCAN": {"site_without_the_guest": {"neighbours": "7 Al at a mean 2.52 Å and 6 Ru at a mean 3.03 Å", "Voronoi_volume_A3": 13.3}, "guest_off_that_site_A": 1.81, "guest_to_neighbours_A": {"Ru": [2.23, 2.44, 2.44, 2.67, 2.68], "Al": [2.32, 2.61, 2.61, 2.67]}, "guest_Voronoi_volume_A3": 13.5, "largest_move_of_the_host_A": 0.95, "guest_Bader_charge_e": -1.02, "segregation_energy_eV": -1.58}}, {"form": "off its site, 1.2 Å from the plane, with one Ru site (the roomiest) left empty 3.0 Å away", "such_places_per_nm2": 3.75, "r²SCAN": {"site_without_the_guest": {"neighbours": "8 Al at a mean 2.62 Å and 6 Ru at a mean 3.06 Å", "Voronoi_volume_A3": 14.1}, "guest_off_that_site_A": 2.97, "guest_to_neighbours_A": {"Ru": [2.19, 2.3, 2.34, 2.41, 2.45], "Al": [2.28, 2.6]}, "guest_Voronoi_volume_A3": 12.1, "largest_move_of_the_host_A": 1.02, "guest_Bader_charge_e": -0.79, "segregation_energy_eV": -1.09}}], "lowest_form": {"segregation_energy_eV": {"r²SCAN": -1.88, "PBEsol": -1.84, "RPBE": -1.73}, "agreement": "The methods agree on the sign. In r²SCAN, PBEsol and RPBE the boundary binds the guest. They span 0.15 eV, or 8% of the largest."}, "cohesion": {"method": "The cell is parted at the weakest cut that was found for the clean boundary (others may be as weak) by 13 Å of vacuum, with a dipole correction, and relaxed. The change in the work of separation is the guest's energy on the faces less that in its lowest form at the boundary (Rice and Wang's measure), so a positive one strengthens it and a negative one embrittles it. This is ideal brittle parting, with no plasticity, and it matters only as far as the guest gathers there. r²SCAN relaxed 5 of the potential's forms on the faces.", "lab_check": "Too few measurements could be compared to pass or fail our changes to cohesion in conducting compounds. r²SCAN had the right sign for 0 of 2 guests that mechanical tests find to strengthen NiAl's boundaries, or for 2 of 2 with the guest left where the cut finds it. No other compound was checked.", "doubts": ["Some of these results are doubtful; see the notes after them."], "with_the_guest_in_its_lowest_form_on_or_just_under_either_face": {"form": "0.4 Å beyond the outermost plane of a face that ends in Al and Ru, with one Ru site left empty 3.1 Å away", "r²SCAN": {"site_without_the_guest": {"neighbours": "4 Al at a mean 2.55 Å and 3 Ru at a mean 2.75 Å"}, "guest_off_that_site_A": 3.09, "guest_to_neighbours_A": {"Ru": [2.26, 2.26, 2.29], "Al": [2.49]}, "largest_move_of_the_host_A": 0.16, "guest_Bader_charge_e": -0.41, "change_in_work_function_eV": 0.14, "segregation_energy_eV": -4.28}, "change_in_work_of_separation_eV_per_guest": {"r²SCAN": -2.39, "PBEsol": -2.98, "RPBE": -2.64}, "at_this_coverage": {"r²SCAN": {"J_m2": -0.48, "percent_of_the_clean_work": -12.0}}, "agreement": "The methods agree on the sign. In r²SCAN, PBEsol and RPBE it lowers the work of separation of the boundary. They span 0.59 eV, or 20% of the largest."}, "with_the_guest_left_where_that_cut_finds_it": {"form": "0.8 Å beyond the outermost plane of a face that ends in Al and Ru, with one Ru site left empty on the other face", "r²SCAN": {"site_without_the_guest": {"neighbours": "4 Al at a mean 2.55 Å and 3 Ru at a mean 2.75 Å"}, "guest_to_neighbours_A": {"Ru": [2.2, 2.21], "Al": [2.74, 2.75, 3.18]}, "largest_move_of_the_host_A": 0.21, "guest_Bader_charge_e": -0.38, "change_in_work_function_eV": 0.05, "segregation_energy_eV": -3.39}, "change_in_work_of_separation_eV_per_guest": {"r²SCAN": -1.51, "PBEsol": -1.91, "RPBE": -1.7}, "at_this_coverage": {"r²SCAN": {"J_m2": -0.3, "percent_of_the_clean_work": -7.6}}, "agreement": "The methods agree on the sign. In r²SCAN, PBEsol and RPBE it lowers the work of this parting, which isn't the easiest. They span 0.40 eV, or 21% of the largest."}, "notes_on_the_results": {"doubts": ["In r²SCAN, PBEsol and RPBE, on the faces, the cell without the guest is magnetic, and the guest can change its moments.", "So its faces are metastable, and the value of a guest that disturbs them is unsure by up to about 0.4 eV."]}}, "structure": {"about": "The lowest form at the boundary, relaxed in r²SCAN, in Å, from the guest outwards. The boundary is normal to z.", "cell": [[6.328, 6.328, 0.0], [-6.328, 6.328, 0.0], [0.0, 0.0, 24.43]], "atoms": "P 0.00 0.00 0.00; Ru 0.00 0.46 2.27; Al 0.00 -1.76 -1.59; Ru 0.00 -2.18 1.11; Ru 1.96 -0.12 -1.67; Ru -1.96 -0.12 -1.67; Al 0.00 1.34 -2.46; Al 0.00 2.62 1.14; Al 2.17 -0.88 1.68; Al -2.17 -0.87 1.68; Al -2.14 2.09 -0.51; Al 2.14 2.09 -0.51; Ru 0.00 3.53 -1.02; Ru -2.08 -2.93 -1.01; Ru 2.08 -2.93 -1.01; Ru 0.00 -0.82 -3.90; Al 2.11 1.99 2.86; Al -2.11 1.99 2.86; Al 0.00 -1.56 3.82; Ru -4.18 0.44 -0.05; Ru 4.19 0.45 -0.05; Al 0.00 -4.34 -0.48; Al 2.11 -3.73 1.19; Al -2.11 -3.73 1.19; Ru -2.09 2.70 -2.95; Ru 2.09 2.70 -2.95; Al -2.10 -2.22 -3.46; Al 2.10 -2.22 -3.46; Al 4.14 -1.59 -1.46; Al -4.14 -1.59 -1.46; Ru 2.11 4.08 1.18; Ru -2.11 4.08 1.18; Ru -2.12 -0.13 4.24; Ru 2.12 -0.13 4.24; Ru 0.00 3.39 3.36; Ru 0.00 -3.72 -3.01; Al 2.10 0.55 -4.34; Al -2.10 0.55 -4.34; Ru 2.10 -2.93 3.38; Ru -2.10 -2.93 3.38; Ru 4.28 0.45 2.47; Ru -4.28 0.45 2.47; Al 0.00 1.27 4.81; Al -4.19 1.29 -2.47; Al 4.19 1.29 -2.47; Al 0.00 -4.26 2.88; Ru 0.00 1.98 -4.92; Al 0.00 4.13 -3.49; Al 0.00 5.50 1.15; Ru -4.20 -0.82 -3.89; Ru 4.20 -0.82 -3.89; Al 4.21 -1.64 3.85; Al -4.21 -1.64 3.85; Al 0.00 -2.89 -5.48; Ru -2.10 2.67 5.36; Ru 2.10 2.67 5.36; Ru 0.00 -0.84 6.30; Al 0.00 -0.15 -6.38; Ru 0.00 6.20 -1.77; Ru 0.00 -3.63 5.35; Ru 2.11 -1.52 -5.93; Ru -2.11 -1.52 -5.93; Al 4.22 1.30 4.89; Al -4.22 1.30 4.89; Al -2.11 -2.22 5.85; Al 2.11 -2.22 5.85; Ru -4.21 1.98 -4.91; Ru 4.21 1.98 -4.91; Al -2.11 3.43 -5.46; Al 2.11 3.43 -5.46; Al -2.11 0.54 6.77; Al 2.11 0.54 6.77; Al 0.00 4.12 5.83; Al 0.00 -5.82 -4.38; Ru -2.11 1.29 -6.85; Ru 2.11 1.29 -6.85; Ru 0.00 6.19 4.13; Ru 0.00 1.98 7.28; Ru 4.23 -0.84 6.30; Ru -4.23 -0.84 6.30; Ru 0.00 4.80 -5.94; Al -4.22 -0.15 -6.37; Al 4.22 -0.15 -6.37; Al 0.00 2.66 -7.34; Al 0.00 -2.90 7.86; Ru 0.00 -2.22 -8.08; Al 2.11 -3.66 -7.33; Al -2.11 -3.66 -7.33; Ru 0.00 -5.03 -6.86; Al -2.11 -0.72 -8.37; Al 2.11 -0.72 -8.37; Ru -4.22 1.98 7.31; Ru 4.22 1.98 7.31; Ru -2.11 -1.53 8.33; Ru 2.11 -1.53 8.33; Al 0.00 -0.15 8.77; Al -2.11 3.42 7.86; Al 2.11 3.42 7.86; Ru 0.00 0.56 -8.83; Al 0.00 -5.78 6.75; Ru -2.10 4.10 -8.08; Ru 2.11 4.10 -8.08; Ru -2.11 1.29 9.25; Ru 2.11 1.29 9.25; Ru 0.00 4.80 8.32; Al 4.22 -0.15 8.77; Al -4.22 -0.15 8.77; Al -2.11 1.93 -9.35; Al 2.11 1.93 -9.35; Ru -4.22 0.57 -8.83; Ru 4.22 0.56 -8.83; Al 0.00 2.66 9.72; Al 0.00 5.61 -8.37; Al 0.00 -4.40 -9.35; Ru -2.11 -2.80 -9.75; Ru 2.11 -2.80 -9.75; Ru 0.00 3.53 -9.75; Ru 0.00 -5.04 9.25; Al -2.11 -3.66 9.74; Al 2.11 -3.66 9.74; Ru 0.00 -2.23 10.47; Al 2.11 -0.72 10.76; Al -2.11 -0.72 10.76; Al 0.00 1.38 -11.02; Al 0.00 -1.53 -11.02; Ru -2.11 -0.13 -11.02; Ru 2.11 -0.13 -11.02; Ru 0.00 0.56 11.22; Ru 2.11 4.10 10.47; Ru -2.11 4.10 10.47; Al -4.22 1.38 -11.02; Al 4.22 1.38 -11.02; Al -4.22 -1.53 -11.02; Al 4.22 -1.53 -11.02; Ru 4.22 0.56 11.23; Ru -4.22 0.56 11.23; Al -2.11 1.93 11.74; Al 2.11 1.93 11.74; Al 0.00 5.60 10.76; Al 0.00 -4.40 11.74; Ru 0.00 6.20 -11.02; Ru -2.11 -2.80 12.15; Ru 2.11 -2.80 12.15; Ru 0.00 3.53 12.15"}, "run_times": ["relaxations with the learned potential PET-MAD, which propose the guest's sites, 3 runs (128 to 144 atoms): 92 to 242 s each on 16 vCPUs (AMD EPYC).", "r²SCAN relaxation, 12 runs (128 to 144 atoms): 60 to 1,786 s each on 8 vCPUs (AMD EPYC, AMD EPYC 9755, Intel Xeon).", "r²SCAN single point, with a search for lower electronic states, in the DFT code, 6 runs (128 to 144 atoms): 162 to 2,114 s each on 16 vCPUs (AMD EPYC, AMD EPYC 9755, Intel Xeon).", "PBEsol stresses of the perfect crystal, for its lattice, in the DFT code (2 atoms): 5 s on 16 vCPUs (AMD EPYC).", "PBEsol single point, with a search for lower electronic states, in the DFT code, 3 runs (128 to 144 atoms): 17 to 43 s each on one H200.", "RPBE stresses of the perfect crystal, for its lattice, in the DFT code (2 atoms): 5 s on 16 vCPUs (AMD EPYC).", "RPBE single point, with a search for lower electronic states, in the DFT code, 2 runs (128 to 144 atoms): 16 to 45 s each on one H200.", "RPBE single point, with a search for lower electronic states, in the DFT code, 2 runs (128 to 144 atoms): 21 to 27 s each on one H100.", "r²SCAN single point, with a search for lower electronic states, in the DFT code, 3 runs (128 to 144 atoms): 28 to 94 s each on one H200.", "PBEsol single point, with a search for lower electronic states, in the DFT code, 2 runs (144 atoms): 277 to 361 s each on 16 vCPUs (AMD EPYC).", "RPBE single point, with a search for lower electronic states, in the DFT code, 3 runs (144 atoms): 305 to 663 s each on 16 vCPUs (AMD EPYC, Intel Xeon).", "r²SCAN relaxation, 4 runs (144 atoms): 468 to 815 s each on 16 vCPUs (AMD EPYC, Intel Xeon).", "r²SCAN relaxation, 8 runs (144 to 432 atoms): 22 to 31 s each on one H100.", "r²SCAN single point, with a search for lower electronic states, in the DFT code, 5 runs (128 to 432 atoms): 31 to 188 s each on one H100.", "PBEsol single point, with a search for lower electronic states, in the DFT code, 2 runs (144 atoms): 27 to 37 s each on one H100."]}